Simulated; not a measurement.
{"formula": "Cr4AlB6", "space_group": "Cmmm", "property": "Bader charges", "method": {"name": "r²SCAN, with Bader's analysis of the density", "program": "our DFT code", "known_error": "In our tests on over 100 crystals, our DFT code's and VASP's mean charges of an element differed by 0.01 e in the median, and by about 0.3 e at most, in perchlorates, where our DFT code's match a calculation with all the electrons."}, "notes": ["Sites are numbered by element in the order of the structure's list, and are given only where an element's atoms differ by 0.05 e or more.", "A Bader charge is not an oxidation state: in a salt it's usually smaller, and in an alloy it also counts how the atoms share the space.", "Our own script averages the atoms' charges, and gives any maximum of the density on a bond between two like atoms of a non-metal or metalloid to those atoms.", "Electrons between the atoms, as in an electride, count as an atom's unless the density has a maximum there.", "The remaining notes are on the crystal's structure and ground state.", "r²SCAN can give a metal moments that are too large, or that the real one lacks, and can choose the wrong order."], "structure": {"cell": {"a": 2.948, "b": 21.14, "c": 2.996}, "sites": [["Cr", "4i", 0, 0.0764, 0], ["Cr", "4i", 0, 0.3123, 0], ["Al", "2c", 0.5, 0, 0.5], ["B", "4j", 0, 0.1483, 0.5], ["B", "4j", 0, 0.2297, 0.5], ["B", "4j", 0, 0.3951, 0.5]], "relaxed_in": "r²SCAN", "starting_structure": "a calculated one from the Materials Cloud three-dimensional crystals database, as copied in the data set Massive Atomic Diversity"}, "values": {"mean_charges_e": {"Cr": 0.77, "Al": 1.63, "B": -0.78}, "charges_of_unlike_sites_e": {"Cr1": 0.41, "Cr2": 1.12, "B1": -0.61, "B2": -0.56, "B3": -1.18}, "mean_basin_volumes_Å3": {"Cr": 9.4, "Al": 7.1, "B": 8.1}}, "ground_state": {"method": "r²SCAN", "program": "our DFT code", "energy_above_hull_meV_per_atom": 0, "magnetic_order": "ferrimagnetic"}, "run_times": {"this_property": ["Our DFT code, r²SCAN single point with Bader charges (11 atoms, 1,040 k-points, spin-polarised): 28 s on 16 vCPUs (AMD EPYC)."]}}